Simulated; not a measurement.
{"formula": "C3H10NBr", "space_group": "P2_1/m", "property": "Bader charges", "method": {"name": "r²SCAN+rVV10, with Bader's analysis of the density", "program": "our DFT code", "known_error": "In our tests on over 100 crystals, our DFT code's and VASP's mean charges of an element differed by 0.01 e in the median, and by about 0.3 e at most, in perchlorates, where our DFT code's match a calculation with all the electrons."}, "notes": ["Sites are numbered by element in the order of the structure's list, and are given only where an element's atoms differ by 0.05 e or more.", "A Bader charge is not an oxidation state: in a salt it's usually smaller, and in an alloy it also counts how the atoms share the space.", "Our own script averages the atoms' charges, and gives any maximum of the density on a bond between two like atoms of a non-metal or metalloid to those atoms.", "The remaining notes are on the crystal's structure and ground state.", "In a crystal of molecules, the gap in r²SCAN+rVV10 was typically 35 to 45% narrower than by G₀W₀ in our tests."], "values": {"mean_charges_e": {"C": 0.24, "H": 0.11, "N": -1.1, "Br": -0.76}, "charges_of_unlike_sites_e": {"H1": 0.07, "H2": 0.46, "H3": 0.08, "H4": 0.08, "H5": 0.07, "H6": 0.07}, "mean_basin_volumes_Å3": {"C": 9.0, "H": 5.5, "N": 9.0, "Br": 42.3}}, "structure": {"cell": {"a": 5.294, "b": 7.839, "c": 6.666, "beta": 104.61}, "sites": [["C", "2e", 0.2271, 0.25, 0.1276], ["C", "4f", 0.098, 0.5937, 0.7409], ["H", "2e", 0.0972, 0.25, -0.0277], ["H", "2e", 0.1968, 0.25, 0.4268], ["H", "4f", 0.0301, 0.5171, 0.2818], ["H", "4f", 0.2116, 0.5976, 0.6258], ["H", "4f", 0.2275, 0.5933, 0.8966], ["H", "4f", 0.3476, 0.1358, 0.1525], ["N", "2e", 0.0654, 0.25, 0.28], ["Br", "2e", 0.5418, 0.25, 0.6984]], "relaxed_in": "r²SCAN+rVV10", "starting_structure": "a measured one from the Crystallography Open Database"}, "ground_state": {"method": "r²SCAN+rVV10", "program": "our DFT code", "energy_above_hull_meV_per_atom": 94, "magnetic_order": "none"}, "run_times": {"this_property": ["Our DFT code, r²SCAN+rVV10 single point with Bader charges (30 atoms, 144 k-points): 10 s on 16 vCPUs (AMD EPYC)."]}}